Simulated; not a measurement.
{"formula": "SrPd3Ag2", "space_group": "P6/mmm", "property": "relaxed structure and formation energy", "method": {"name": "r²SCAN", "program": "dft", "known_error": "On alloys and other crystals with few anions or none in our tests, it missed measured formation enthalpies by 0.05 eV per atom and volumes by 1.5% on average. Its competing phases and elements may have used one too. Put on one zero, their energies agreed within 0.13 meV per atom in nine of ten, but about one magnetic run in fifty ended in another state."}, "notes": ["A learned potential took the relaxation's first steps, and DFT finished it. No distortion of lower symmetry was looked for, except any that an order of spins or orbitals brings, so the crystal may be unstable against one.", "The hull is built from a list of measured and predicted phases of these elements, in the same method. Most of those were relaxed by a learned potential and then loosely by DFT, which in a few left the potential's cell as it was.", "In our tests the cohesive energies of 22 transition metals missed by 0.4 eV per atom on average, and a compound carries its elements' errors in proportion.", "The states at the Fermi level are averaged over about 0.1 eV.", "The formation energy is relative to fcc Sr (ferromagnetic in r²SCAN, unlike the real metal; the moments lower that metal by about 8 meV per Sr atom), fcc Pd (ferromagnetic in r²SCAN, unlike the real metal; the moments lower that metal by about 10 meV per Pd atom) and fcc Ag.", "Our list of phases has no other structure of this formula, so none was compared."], "structure": {"cell": {"a": 5.519, "c": 4.461}, "sites": [["Sr", "1a", 0, 0, 0], ["Pd", "3g", 0.5, 0, 0.5], ["Ag", "2c", "1/3", "2/3", 0]], "relaxed_in": "r²SCAN", "before_relaxation": {"source": "a calculated one from the Open Quantum Materials Database", "space_group": "P6/mmm", "cell": {"a": 5.539, "c": 4.511}, "sites": [["Sr", "1a", 0, 0, 0], ["Pd", "3g", 0.5, 0, 0.5], ["Ag", "2c", "1/3", "2/3", 0]]}}, "values": {"formation_energy_eV_per_atom": -0.367, "energy_above_hull_meV_per_atom": 16, "cohesive_energy_eV_per_atom": 3.67, "band_gap_eV": 0.0, "states_at_fermi_level_per_eV_per_atom": 0.35, "unenhanced_sommerfeld_coefficient_mJ_per_K2_per_mol_of_atoms": 0.82, "density_g_per_cm3": 8.79, "volume_Å3_per_atom": 19.61, "magnetic_order": "none", "dimensions_of_bonding": 3, "is_polar": false, "nearest_neighbours_Å": {"Pd–Ag": 2.74, "Sr–Ag": 3.19}, "neighbours": {"Sr": "6 Ag at 3.19 Å and 12 Pd at 3.55 Å", "Pd": "4 Ag at 2.74 Å, 4 Pd at 2.76 Å and 4 Sr at 3.55 Å [icosahedron]", "Ag": "6 Pd at 2.74 Å, 3 Sr at 3.19 Å and 3 Ag at 3.19 Å"}, "lowest_mixture_of_other_formulas": [{"formula": "Sr3Pd7Ag2", "space_group": "R-3m", "share_of_atoms": 0.5, "formation_energy_eV_per_atom": -0.537, "structure_is_from": "Alexandria"}, {"formula": "PdAg3", "space_group": "P4/mmm", "share_of_atoms": 0.333, "formation_energy_eV_per_atom": -0.075, "structure_is_by_analogy": true}, {"formula": "SrPd3", "space_group": "R-3m", "share_of_atoms": 0.167, "formation_energy_eV_per_atom": -0.54, "structure_is_from": "Alexandria"}], "energy_above_that_mixture_meV_per_atom": 16}, "notes_on_the_results": {"notes": ["The relaxed crystal is itself among the listed phases, one from OQMD.", "No lower state came from starting with parallel spins."]}, "run_times": {"relaxation_and_ground_state": ["The learned potential PET-MAD, first guess at the structure, which DFT may not use (6 atoms): 13 s on 4 vCPUs (Intel Xeon).", "r²SCAN single point, 5 runs (6 atoms): from 7 s (80 k-points, spin-polarised) to 15 s (891 k-points) on 4 vCPUs (AMD EPYC), summing to 54 s.", "r²SCAN relaxation (6 atoms, 441 k-points, 4 steps): 15 s on 4 vCPUs (AMD EPYC).", "r²SCAN single point with band energies (6 atoms, 441 k-points, bands at 166 k-points): 13 s on 4 vCPUs (AMD EPYC).", "Together these used 6.3 vCPU-minutes."]}}